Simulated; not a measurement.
{"material": "amorphous SiO₂/largely crystalline HfO₂ with an oxide layer of 50% Ca and 50% La, at 3.6×10¹⁴ cations/cm²", "family": "thinner and thicker dipole layers between amorphous silica and largely crystalline hafnia", "design": {"dopant": "Ca", "codopant": "La", "share": 50, "cations": 4}, "added_cations_1e14_per_cm2": {"Ca": 1.81, "La": 1.81}, "method": "Learned potentials made this structure. NEP89 quenched the two films, and PET-MAD relaxed them, and then, with every mass set to 25 u, melted the middle of the stack at 5000 K, held it at 3200 K for 4.5 ps, cooled it to 1400 K in 9 ps and then to 100 K, and relaxed it. r²SCAN at 500 eV (PAW, Γ point, dipole correction) then relaxed it for up to 12 steps, towards 0.12 eV/Å. Atoms tagged 0 stayed where the potentials put them, and those tagged 2 moved as one body. The undoped stacks' and crystalline oxides' values were calculated beforehand in the DFT code, with the same PAW files. A threshold shift is the vacuum step of a blank, which is the same stack with a layer of HfO₂, less this stack's. The blank's layer has as many cations as this one. What HSE06 adds to the blank is taken from a blank with eight. No cell was tested for whether bonds still join the silica to the hafnia.", "check_against_measurements": "At this dose the method failed its check. With La, Al and Y, mean shifts from the blank were 0.165 V off, where predicting no shift gives 0.166, though the three came out in the measured order. From the stack with no layer, which wasn't the check's zero, they were 0.05 V off. The measured values were interpolated or scaled from other doses, and the other elements and quantities are unchecked at this one. No measured shift was compared for Ca. Measured with La alone, in other stacks: −55 mV for each 10¹⁴/cm² (Suarez-Segovia et al., IEEE Electron Device Letters), and −0.35 V from a cap of unknown dose (Sato et al., VLSI Symposium 2008).", "limits": "There is no silicon channel, gate metal or fixed charge, and the layer was put at the interface by hand. The potentials have no explicit long-range electrostatics. PET-MAD's energies favour large dipoles more than r²SCAN's do, so it probably exaggerates differences between layers. The slab's free faces can set its gap. The melt's height is fixed by an assumed volume for each oxide, which the added thickness mostly repeats.", "note": "This is one small glass. Its step scatters from glass to glass by 0.6 to 1.2 V, depending on the layer, so only the mean of many is a prediction. A state's shares are as the DFT code divides it among the atoms, and another division would give other shares.", "zero_of_the_shifts": "The blank only adds HfO₂ to HfO₂, which should shift nothing, yet its vacuum step lies 0.21 ± 0.05 V from that of the stack with no layer, for an unknown cause. So the zero of these shifts is unsure by about that much, and those from the blank were mostly more negative than the measured ones.", "threshold_shift_of_all_cells_V": {"mean": -0.35, "standard_error": 0.078, "cells": 127, "mean_from_the_stack_with_no_layer": -0.136}, "r2SCAN": {"vacuum_step_hafnia_less_silica_eV": -0.858, "slab_gap_eV": 3.999, "highest_filled_state_shares": {"O": 0.95, "Si": 0.0, "Hf": 0.05, "La": 0.0, "Ca": 0.0}, "lowest_empty_state_shares": {"O": 0.5, "Si": 0.0, "Hf": 0.49, "La": 0.01, "Ca": 0.0}, "threshold_shift_V": -1.133, "largest_force_left_eV_per_angstrom": 0.303, "dopants": {"Ca": {"effective_coordination_number": 5.17, "oxygen_bond_angstrom": 2.33, "share_of_its_oxygens_on_Si": 1.0, "share_of_its_oxygens_on_Hf": 0.17}, "La": {"effective_coordination_number": 5.48, "oxygen_bond_angstrom": 2.421, "share_of_its_oxygens_on_Si": 0.64, "share_of_its_oxygens_on_Hf": 0.55}}, "Si_O_Si_bridges": 43, "oxygens_on_one_Si": 11, "O_O_bonds": 0}, "structure_from_the_learned_potentials": {"cell_angstrom": [10.5, 10.5, 28.0], "elements": "O O O Si O O O Si Si Si O O O O Si O O O O O O O O O O Si Si O O O Si Si O Si O O Si O O O Si Si Si O Si O O Si O O O O O O O O Si O Si O O Si Si O Si O Si Si O Si O O O Hf O O Hf O O Hf O O O Hf O O Hf Hf Hf O O Hf Hf O O O Hf Hf O O O O O O O Hf O Hf Hf Hf O O O O O O O Hf O O Hf O O Hf O Hf O O O Hf Hf O Hf O O O O O O O O Hf Hf O O La Ca Ca O O La O O", "tags": "100111011010110110000010100110101110001000001010011100100010110000110111221221111112122221112211212222122111121212221111221121111111212112222121111111111", "positions_angstrom": [[10.239, 1.349, 12.833], [8.244, 7.063, 5.182], [1.873, 1.411, 7.001], [7.621, 4.935, 12.869], [5.125, 8.669, 15.868], [2.327, 6.378, 10.25], [1.326, 9.439, 7.271], [6.387, 6.455, 10.425], [9.678, 2.582, 9.632], [7.905, 9.722, 8.478], [6.532, 3.723, 12.665], [9.821, 8.393, 6.46], [6.625, 9.849, 12.505], [2.974, 4.034, 10.128], [4.308, 3.884, 6.391], [2.168, 0.902, 11.658], [5.914, 7.948, 10.676], [9.495, 9.501, 8.807], [7.973, 9.884, 5.267], [5.726, 4.216, 5.667], [7.394, 2.097, 5.535], [3.8, 10.243, 7.496], [1.389, 3.283, 12.951], [7.485, 3.846, 7.584], [7.393, 5.996, 9.249], [7.238, 3.66, 5.971], [0.405, 1.994, 6.751], [0.51, 2.668, 10.606], [9.066, 4.332, 12.553], [1.698, 5.361, 7.738], [1.509, 7.919, 13.195], [2.68, 9.256, 8.118], [5.375, 3.229, 10.425], [2.862, 10.023, 11.155], [8.499, 1.818, 10.292], [7.784, 0.582, 7.597], [1.443, 4.853, 6.207], [3.001, 4.612, 5.696], [4.251, 2.403, 12.721], [8.394, 4.509, 5.192], [8.338, 4.94, 8.442], [3.43, 1.327, 7.391], [1.965, 6.646, 8.677], [0.536, 7.417, 8.734], [6.008, 9.506, 11.058], [4.382, 4.26, 7.995], [9.369, 4.243, 9.485], [0.031, 8.687, 7.863], [7.431, 8.528, 7.439], [2.339, 9.666, 9.652], [4.781, 6.144, 14.643], [4.486, 10.116, 11.024], [0.649, 3.451, 6.114], [0.347, 5.81, 5.404], [6.999, 9.961, 9.811], [4.195, 2.248, 6.304], [9.213, 5.822, 5.719], [9.158, 5.789, 7.346], [4.74, 1.762, 14.134], [9.852, 1.128, 5.871], [9.853, 7.83, 16.587], [5.094, 3.556, 11.993], [8.248, 0.815, 6.043], [3.086, 7.684, 8.058], [8.273, 8.459, 6.024], [10.147, 2.132, 8.146], [3.561, 5.434, 10.728], [4.197, 3.347, 9.31], [3.798, 1.894, 8.863], [0.995, 1.968, 12.035], [2.394, 8.842, 12.164], [4.93, 5.846, 10.01], [9.256, 0.956, 20.542], [5.333, 9.792, 21.243], [10.419, 2.497, 16.592], [4.059, 2.65, 22.44], [5.532, 6.113, 20.93], [8.078, 9.444, 18.12], [9.606, 7.772, 19.962], [3.01, 5.02, 18.607], [7.636, 8.421, 14.785], [9.39, 5.45, 17.738], [0.468, 2.386, 18.985], [2.952, 7.675, 22.187], [2.926, 3.23, 17.817], [1.164, 4.326, 20.747], [5.426, 2.58, 20.9], [7.886, 0.913, 22.078], [0.495, 6.322, 20.73], [8.457, 0.3, 14.853], [5.945, 0.62, 16.632], [6.919, 0.579, 18.391], [2.712, 4.329, 22.049], [3.513, 9.63, 22.635], [9.104, 3.83, 20.223], [7.267, 6.923, 19.837], [0.094, 2.524, 21.007], [6.441, 6.85, 15.24], [6.132, 8.061, 21.732], [6.981, 5.9, 22.427], [3.919, 4.233, 20.404], [6.447, 4.298, 20.523], [7.092, 6.054, 11.821], [8.846, 9.434, 22.04], [1.258, 8.27, 21.277], [0.575, 6.213, 16.82], [3.052, 8.424, 17.449], [8.385, 7.511, 18.201], [9.417, 3.426, 18.23], [8.107, 7.534, 21.601], [4.199, 0.251, 14.473], [9.255, 2.583, 22.56], [4.288, 2.828, 15.284], [1.581, 2.659, 22.612], [1.683, 6.084, 22.491], [1.236, 0.667, 21.072], [6.685, 6.996, 17.211], [1.003, 0.999, 17.485], [6.334, 1.542, 14.044], [4.689, 6.087, 18.72], [10.344, 9.763, 20.478], [3.986, 7.703, 20.528], [0.329, 10.081, 18.605], [6.486, 10.143, 14.83], [6.27, 10.47, 22.818], [3.077, 9.415, 15.769], [5.557, 9.474, 19.092], [8.041, 2.147, 17.944], [0.013, 8.532, 13.434], [4.867, 7.974, 18.012], [4.331, 2.026, 17.179], [2.962, 0.602, 17.092], [8.018, 4.226, 21.925], [2.237, 7.969, 14.671], [6.55, 0.851, 20.513], [1.274, 6.102, 18.857], [0.432, 5.078, 15.251], [6.78, 2.665, 22.408], [9.411, 5.959, 21.938], [3.936, 0.853, 20.564], [4.137, 5.941, 22.449], [9.695, 9.263, 15.079], [2.812, 1.049, 22.211], [5.462, 2.212, 18.751], [7.612, 5.426, 14.402], [9.906, 3.111, 14.489], [8.02, 1.176, 12.296], [0.394, 4.933, 11.44], [4.124, 4.926, 12.182], [1.546, 6.365, 12.767], [2.844, 5.05, 14.485], [0.872, 10.237, 15.794], [2.562, 5.696, 16.73]]}, "structure_after_r2SCAN": {"cell_angstrom": [10.5, 10.5, 28.0], "elements": "O O O Si O O O Si Si Si O O O O Si O O O O O O O O O O Si Si O O O Si Si O Si O O Si O O O Si Si Si O Si O O Si O O O O O O O O Si O Si O O Si Si O Si O Si Si O Si O O O Hf O O Hf O O Hf O O O Hf O O Hf Hf Hf O O Hf Hf O O O Hf Hf O O O O O O O Hf O Hf Hf Hf O O O O O O O Hf O O Hf O O Hf O Hf O O O Hf Hf O Hf O O O O O O O O Hf Hf O O La Ca Ca O O La O O", "tags": "100111011010110110000010100110101110001000001010011100100010110000110111221221111112122221112211212222122111121212221111221121111111212112222121111111111", "positions_angstrom": [[10.45, 1.26, 12.823], [8.244, 7.063, 5.182], [1.873, 1.411, 7.001], [7.948, 4.595, 12.754], [5.739, 8.203, 15.755], [2.339, 6.254, 10.175], [1.326, 9.439, 7.271], [6.454, 6.304, 10.591], [9.732, 2.573, 9.629], [7.905, 9.722, 8.478], [6.979, 3.308, 12.43], [9.821, 8.393, 6.46], [6.91, 9.702, 12.514], [3.069, 3.996, 10.326], [4.308, 3.884, 6.391], [2.367, 0.756, 11.691], [6.297, 7.856, 10.792], [9.495, 9.501, 8.807], [7.973, 9.884, 5.267], [5.726, 4.216, 5.667], [7.394, 2.097, 5.535], [3.8, 10.243, 7.496], [1.666, 3.143, 12.847], [7.485, 3.846, 7.584], [7.356, 5.873, 9.323], [7.238, 3.66, 5.971], [0.405, 1.994, 6.751], [0.628, 2.517, 10.546], [9.442, 4.202, 12.364], [1.698, 5.361, 7.738], [2.185, 7.511, 13.077], [2.68, 9.256, 8.118], [5.519, 3.144, 10.27], [3.083, 9.915, 11.13], [8.55, 1.811, 10.274], [7.784, 0.582, 7.597], [1.443, 4.853, 6.207], [3.001, 4.612, 5.696], [4.838, 1.937, 12.652], [8.394, 4.509, 5.192], [8.338, 4.94, 8.442], [3.43, 1.327, 7.391], [1.965, 6.646, 8.677], [0.536, 7.417, 8.734], [6.211, 9.409, 11.095], [4.382, 4.26, 7.995], [9.435, 4.23, 9.449], [0.031, 8.687, 7.863], [7.431, 8.528, 7.439], [2.429, 9.645, 9.671], [5.306, 5.65, 14.709], [4.697, 10.001, 11.013], [0.649, 3.451, 6.114], [0.347, 5.81, 5.404], [7.07, 9.978, 9.827], [4.195, 2.248, 6.304], [9.213, 5.822, 5.719], [9.158, 5.789, 7.346], [5.338, 1.346, 14.088], [9.852, 1.128, 5.871], [10.414, 7.361, 16.517], [5.452, 3.227, 11.883], [8.248, 0.815, 6.043], [3.086, 7.684, 8.058], [8.273, 8.459, 6.024], [10.147, 2.132, 8.146], [3.555, 5.408, 11.116], [4.2, 3.363, 9.337], [3.798, 1.894, 8.863], [1.19, 1.845, 11.975], [2.776, 8.646, 12.091], [4.896, 5.92, 10.344], [9.899, 0.411, 20.465], [5.975, 9.248, 21.166], [11.031, 2.085, 16.42], [4.702, 2.105, 22.364], [6.174, 5.568, 20.853], [8.698, 8.92, 18.148], [10.24, 7.226, 19.888], [3.634, 4.484, 18.575], [8.174, 7.903, 14.523], [10.077, 4.927, 17.616], [1.084, 1.823, 18.87], [3.595, 7.131, 22.11], [3.562, 2.722, 17.764], [1.807, 3.781, 20.67], [6.068, 2.035, 20.823], [8.529, 0.368, 22.001], [1.137, 5.777, 20.653], [9.029, -0.282, 14.95], [6.515, 0.093, 16.601], [7.534, 0.067, 18.327], [3.355, 3.784, 21.973], [4.156, 9.086, 22.558], [9.755, 3.297, 20.139], [7.896, 6.366, 19.761], [0.736, 1.979, 20.93], [6.973, 6.406, 15.17], [6.774, 7.516, 21.655], [7.623, 5.356, 22.351], [4.561, 3.688, 20.328], [7.089, 3.754, 20.446], [7.217, 5.8, 11.941], [9.489, 8.889, 21.964], [1.9, 7.726, 21.2], [1.235, 5.815, 16.788], [3.662, 7.887, 17.33], [8.994, 6.999, 18.152], [10.07, 2.892, 18.145], [8.75, 6.99, 21.525], [4.782, -0.159, 14.428], [9.898, 2.038, 22.483], [4.822, 2.369, 15.252], [2.224, 2.114, 22.535], [2.325, 5.54, 22.414], [1.879, 0.122, 20.995], [7.3, 6.542, 17.125], [1.518, 0.453, 17.305], [6.943, 1.212, 14.145], [5.319, 5.545, 18.633], [10.986, 9.218, 20.402], [4.628, 7.158, 20.452], [0.945, 9.557, 18.513], [7.082, 9.696, 14.757], [6.912, 9.925, 22.741], [3.712, 8.935, 15.684], [6.163, 8.935, 19.015], [8.7, 1.6, 17.876], [0.608, 7.765, 13.343], [5.463, 7.438, 17.962], [4.92, 1.481, 17.129], [3.489, 0.101, 16.995], [8.661, 3.682, 21.848], [2.936, 7.515, 14.508], [7.192, 0.307, 20.437], [1.921, 5.611, 18.807], [1.069, 4.862, 15.097], [7.422, 2.121, 22.331], [10.053, 5.414, 21.861], [4.578, 0.309, 20.487], [4.78, 5.396, 22.372], [10.249, 8.67, 14.954], [3.454, 0.504, 22.134], [6.078, 1.674, 18.684], [8.047, 4.85, 14.363], [10.256, 3.076, 14.466], [8.288, 1.037, 12.228], [0.714, 4.755, 11.23], [4.507, 4.489, 12.276], [2.609, 5.991, 12.468], [3.461, 4.426, 14.527], [1.427, 9.648, 15.65], [3.165, 5.17, 16.703]]}, "run_times": ["melt and quench of 2 cells with the learned potential PET-MAD, 64 runs (153 atoms): 2,078 to 5,791 s each on 4 vCPUs (AMD EPYC, Intel Xeon).", "r²SCAN relaxation, 127 runs (153 atoms): 92 to 796 s each on 16 vCPUs (AMD EPYC, Intel Xeon).", "HSE06 single point, 4 runs (153 atoms): 467 to 1,190 s each on 16 vCPUs (AMD EPYC, Intel Xeon)."]}